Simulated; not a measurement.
{"formula": "MnCO3", "space_group": "R-3c", "property": "electric field gradients and quadrupole couplings", "method": {"name": "r²SCAN+U (U = 1.7 eV on Mn)", "program": "dft", "known_error": "In our tests on 74 crystals, none a known magnet or with a U, 83 quadrupole couplings lay typically 10% from the measured ones, but small ones can be far off, and in four salts with nearly degenerate d orbitals Fe's Mössbauer splittings were mostly 1.6 to 3 times too large."}, "notes": ["The gradients are for atoms at rest. Vzz is the tensor's principal value of largest size. A coupling is the size of eQVzz/h, for the isotope's tabulated quadrupole moment Q (Stone, IAEA, INDC(NDS)-0833, 2021).", "The gradients are those of the magnetic state, whose order, uneven filling of the orbitals or slight distortion can give a site a gradient or an asymmetry that the structure's symmetry forbids. Where it makes a site's atoms differ, the largest is given. An NQR line leaves out the hyperfine field of that order, which would split it.", "The remaining notes are on the crystal's structure and ground state.", "In our tests on oxides of divalent Mn or Ni, the gap in r²SCAN with a U was mostly too narrow, by up to 1.8 eV.", "r²SCAN+U can choose the wrong magnetic order, or give one to a crystal that really has none."], "caution": "Some of these results are doubtful; see the notes after them.", "structure": {"cell": {"a": 4.788, "c": 15.629}, "sites": [["Mn", "6b", 0, 0, 0], ["C", "6a", 0, 0, 0.25], ["O", "18e", 0.2686, 0, 0.25]], "relaxed_in": "r²SCAN+U (U = 1.7 eV on Mn)", "starting_structure": "a measured one from the Crystallography Open Database"}, "values": {"sites": {"Mn": {"Vzz_1e21_V_per_m2": -1.33, "asymmetry": 0.0, "Vzz_axis": "along c", "isotope": "55Mn", "quadrupole_coupling_size_MHz": 10.6, "highest_NQR_line_MHz": 3.18}, "C": {"Vzz_1e21_V_per_m2": 2.91, "asymmetry": 0.0}, "O": {"Vzz_1e21_V_per_m2": 12.2, "asymmetry": 0.95, "isotope": "17O", "quadrupole_coupling_size_MHz": 7.54, "highest_NQR_line_MHz": 2.01}}}, "ground_state": {"method": "r²SCAN+U", "program": "dft", "energy_above_hull_meV_per_atom": 0, "magnetic_order": "antiferromagnetic"}, "notes_on_the_results": {"notes": ["By Löwdin's projections, Mn's d orbitals hold 5.19 electrons, and dxy + dx²−y² − (dxz + dyz)/2 − dz² is −0.01, with z along the axis of Vzz. These counts move charge from anions to cations, so they compare only between sites with like neighbours, and to about 0.03 electron. A positive imbalance makes Vzz more positive, but uneven p orbitals, which aren't counted, often outweigh it.", "Where the asymmetry is near 1, Vzz's sign and axis say little."]}, "run_times": {"this_property": ["r²SCAN+U single point with electric field gradients (10 atoms, 432 k-points, spin-polarised): 5 s on 16 vCPUs (AMD EPYC).", "r²SCAN+U single point (10 atoms, 432 k-points, spin-polarised): 11 s on 16 vCPUs (Intel Xeon).", "Together these used 4.3 vCPU-minutes."]}}